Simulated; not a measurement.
{"formula": "GdHfF7", "space_group": "P2_1", "property": "electric field gradients and quadrupole couplings", "method": {"name": "r²SCAN", "program": "dft", "known_error": "In our tests on 74 crystals, none a known magnet or with a U, 83 quadrupole couplings lay typically 10% from the measured ones, but small ones can be far off, and in four salts with nearly degenerate d orbitals Fe's Mössbauer splittings were mostly 1.6 to 3 times too large."}, "notes": ["The gradients are for atoms at rest. Vzz is the tensor's principal value of largest size. A coupling is the size of eQVzz/h, for the isotope's tabulated quadrupole moment Q (Stone, IAEA, INDC(NDS)-0833, 2021). A site's number counts its element's sites in the structure's order.", "Spin–orbit coupling is left out, which can move the gradients at and beside Gd and Hf. In our tests it moved some heavy elements' by next to nothing, and Bi's in Bi₂Se₃ by over half.", "The gradient at Gd is less sure than the known error says: in our tests on three metals, Gd's was 0.4 to 1.6 times the measured one.", "The gradients are those of the magnetic state, whose order, uneven filling of the orbitals or slight distortion can give a site a gradient or an asymmetry that the structure's symmetry forbids. Where it makes a site's atoms differ, the largest is given. An NQR line leaves out the hyperfine field of that order, which would split it.", "The remaining notes are on the crystal's structure and ground state.", "The gap of a halide in r²SCAN is typically 25 to 35% too narrow, by our tests.", "With spin–orbit coupling a gap in r²SCAN is usually too narrow, so it needn't be nearer the real one than the gap without.", "r²SCAN can choose the wrong magnetic order, or give one to a crystal that really has none."], "caution": "Some of these results are doubtful; see the notes after them.", "structure": {"cell": {"a": 6.111, "b": 5.781, "c": 8.279, "beta": 102.78}, "sites": [["Gd", "2a", 0.155, 0, 0.1873], ["Hf", "2a", 0.3132, 0.991, 0.725], ["F", "2a", 0.0667, 0.2232, 0.7102], ["F", "2a", 0.0498, 0.3068, 0.0231], ["F", "2a", 0.1016, 0.7219, 0.7089], ["F", "2a", 0.2646, 0.9981, 0.4786], ["F", "2a", 0.3598, 0.9864, 0.9717], ["F", "2a", 0.4462, 0.2533, 0.2673], ["F", "2a", 0.4418, 0.7286, 0.2554]], "relaxed_in": "r²SCAN", "starting_structure": "a calculated one from the Materials Project"}, "values": {"sites": {"Gd": {"Vzz_1e21_V_per_m2": 8.27, "asymmetry": 0.78, "Vzz_axis": "at 88° to its shortest bond (to F)", "isotope": "155Gd", "quadrupole_coupling_size_MHz": 254, "highest_NQR_line_MHz": 139}, "Hf": {"Vzz_1e21_V_per_m2": 4.37, "asymmetry": 0.84, "isotope": "177Hf", "quadrupole_coupling_size_MHz": 356, "highest_NQR_line_MHz": 70.5}, "F1": {"Vzz_1e21_V_per_m2": 5.49, "asymmetry": 0.36}, "F2": {"Vzz_1e21_V_per_m2": 5.06, "asymmetry": 0.62}, "F3": {"Vzz_1e21_V_per_m2": 5.77, "asymmetry": 0.21}, "F4": {"Vzz_1e21_V_per_m2": 5.95, "asymmetry": 0.05}, "F5": {"Vzz_1e21_V_per_m2": 5.14, "asymmetry": 0.17}, "F6": {"Vzz_1e21_V_per_m2": 5.93, "asymmetry": 0.1}, "F7": {"Vzz_1e21_V_per_m2": 6.02, "asymmetry": 0.2}}}, "ground_state": {"method": "r²SCAN", "program": "dft", "energy_above_hull_meV_per_atom": 17, "magnetic_order": "antiferromagnetic", "kind_of_order_is_decided_in_this_method": false}, "notes_on_the_results": {"notes": ["Where the asymmetry is near 1, Vzz's sign and axis say little.", "The remaining notes are on the crystal's structure and ground state.", "The magnetic order is undecided, since the lowest states are too close to rank with confidence.", "The gap depends on the order: in r²SCAN and on the same k-points, another state, with a net moment of 7.0 μB per formula unit, has a gap that is 0.09 eV narrower."]}, "run_times": {"this_property": ["r²SCAN single point with electric field gradients (18 atoms, 150 k-points, spin-polarised): 1.9 min on 16 vCPUs (Intel Xeon)."]}}